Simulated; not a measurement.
{"formula": "Sc3CoNi", "space_group": "Pmmn", "property": "altermagnetism and spin splitting", "method": {"name": "r²SCAN", "program": "dft", "known_error": "Its classing of a given order agreed with a second analysis for all 137 antiferromagnets in our tests, so it is as sure as the calculated order and structure."}, "notes": ["The remaining notes are on the crystal's structure and ground state.", "r²SCAN puts the magnetic metals Cr, Fe and Co too low in energy beside many of their compounds, so one that has been made can seem unstable, most of all where that element is among its competing phases.", "r²SCAN can give a metal moments that are too large, or that the real one lacks, and can choose the wrong order."], "caution": "The crystal's structure or ground state is in some doubt; see the notes after the results.", "structure": {"origin_choice": 2, "cell": {"a": 4.19, "b": 7.733, "c": 5.455}, "sites": [["Sc", "2a", 0.25, 0.25, 0.2534], ["Sc", "4e", 0.25, 0.0459, 0.7447], ["Co", "2b", 0.25, 0.75, 0.4562], ["Ni", "2b", 0.25, 0.75, 0.0327]], "relaxed_in": "r²SCAN", "starting_structure": "a calculated one from the Alexandria database"}, "values": {"is_altermagnet": false, "largest_spin_moment_within_a_sphere_μB": 0.94}, "ground_state": {"method": "r²SCAN", "program": "dft", "energy_above_hull_meV_per_atom": 92, "magnetic_order": "antiferromagnetic"}, "notes_on_the_results": {"notes": ["In the calculated order, spins are opposed in all of the Co–Co pairs at 4.19 Å and in half at 4.42 Å. The real crystal's pattern can be another.", "It isn't an altermagnet, since a translation takes one spin's atoms to the other's, which makes the two spins' bands the same at every k-point. None of the orders that were searched is one.", "The remaining notes are on the crystal's structure and ground state.", "In its magnetic order, a distortion strains the crystal by up to 0.6% and shifts atoms by up to 0.01 Å, which is averaged out in the structure that is given."]}}